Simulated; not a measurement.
{"formula": "Li2GeO3", "space_group": "Cmc2_1", "property": "the optical frequencies, with the atoms that move in each", "method": {"name": "lattice dynamics at Γ, starting from the crystal as relaxed in vdW-DF-cx", "program": "VASP 6.6.1", "run_in": "vdW-DF-cx", "as_run": ["VASP calculated the vibrations at Γ from displacements in vdW-DF-cx, for the relaxed crystal."], "in_general": "The harmonic frequencies at the zone centre of the primitive cell are calculated in the ground state's own method and magnetic order, for a metal or an insulator. They leave out the longitudinal shift, anharmonicity and the rest of the zone, so they can't show that a crystal is stable. Against 15 or more crystals' measurements, r²SCAN's and HSE06's highest frequency was typically 2 or 3% off, more if soft. Our DFT code gives the force constants, or VASP the forces on displaced atoms, from which our own scripts take them. The scripts impose the crystal's symmetry and the acoustic sum rule, and find the modes."}, "notes": ["VASP calculated the vibrations at Γ from displacements in vdW-DF-cx, for the relaxed crystal."], "structure": {"cell": {"a": 9.667, "b": 5.494, "c": 4.874}, "sites": [["Li", "8b", 0.1744, 0.1586, 0], ["Ge", "4a", 0, 0.3216, 0.4928], ["O", "4a", 0, 0.3639, 0.866], ["O", "8b", 0.1531, 0.1825, 0.4002]], "relaxed_in": "vdW-DF-cx", "starting_structure": "a measured one from the Crystallography Open Database"}, "values": {"lowest_optical_vibration_at_Γ_in_cm⁻¹": 150, "highest_vibration_at_Γ_without_the_longitudinal_shift_in_cm⁻¹": 789}, "notes_on_the_results": {"notes": ["Optical vibrations at Γ in cm⁻¹, each with the element that has the largest share of its kinetic energy: 150 (62% Ge), 164 (53% Ge), 241 (91% O), 243 (72% Ge), 250 (90% O), 257 (40% O), 275 (55% O), 281 (63% O), 290 (76% O), 310 (61% O), 343 (70% Li), 365 (61% Li), 368 (73% Li), 371 (55% Li), 380 (61% O), 383 (54% O), 388 (73% O), 427 (77% Li), 444 (76% Li), 450 (83% Li), 474 (79% O), 480 (82% Li), 490 (91% Li), 491 (92% Li), 493 (73% Li), 495 (78% Li), 542 (80% O), 643 (94% O), 684 (89% O), 769 (96% O), 787 (91% O), 788 (79% O), 789 (79% O). In a polar crystal these are the transverse frequencies.", "Each element's frequency in cm⁻¹, if one of its atoms moved in every primitive cell, all in step, with the other atoms held, as a root mean square over sites and directions: Li 415, Ge 350 and O 496. The root mean square of all the frequencies at Γ, with the three acoustic ones as zero, is 448 cm⁻¹."]}, "run_times": {"this_calculation": ["VASP, vdW-DF-cx forces in one displaced cell for Γ phonons, 20 runs (12 atoms, 72 k-points): 85 s to 2.8 min each on 16 vCPUs, summing to 43 min."]}}